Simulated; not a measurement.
{"subject": "Diffusion of one Mg adatom on bare GaAs(110)", "series": ["Adatoms on bare GaAs(110), in which the adatom changes", "Mg adatoms on bare faces of compounds and semiconductors, in which the substrate changes"], "substrate": "The cell has Ga₃₀As₃₀ and one adatom, in 11.98 × 11.30 Å at 90°, and is 24.0 Å high. The slab was cut from the bulk crystal, with 5 atomic layers and a bare, relaxed back. The lowest 2 are held. Its lattice constants are r²SCAN+rVV10's. The clean slab was relaxed in each semilocal method, also from one random shake, which found nothing lower by over 0.02 eV.", "method": {"r²SCAN+rVV10": "Plane-wave PAW in the DFT code, with a cutoff of 450 eV (the middle of a smooth one), 2 × 2 k-points shifted off Γ, Gaussian smearing of 0.01 eV extrapolated to zero, and a dipole correction. Spin is collinear, with a free moment. Each site and saddle is converged to 0.03 eV/Å on DFT's own forces, and each saddle's DFT curvature along its path is negative or nearly zero, unless a doubt says otherwise. Forces had an SCF tolerance of 1e-6 eV an atom, which is looser than the default. Each energy had the default, and the program's search for lower electronic states.", "rev-vdW-DF2": "Converged in the same way in the same cell, with a cutoff of 420 eV. r²SCAN+rVV10's points didn't give its barriers, so it had a search of its own, from those paths.", "PBEsol": "Converged in the same way in the same cell, with a cutoff of 420 eV. r²SCAN+rVV10's points didn't give its barriers, so it had a search of its own, from those paths.", "HSE06+D3(BJ)": "Single points on r²SCAN+rVV10's structures, at 420 eV, with the search for lower electronic states. D3 has its published weights, under which its coefficients can jump along a path, so the barriers are HSE06's without it. Only each route's highest saddle was repeated.", "search": "The learned potential PET-MAD-S v1.6.0, corrected to this case's 68 r²SCAN+rVV10 points, proposed the structures. From 16 unlike places it found 2 sites and traced 3 paths between sites. Exchange with the surface's atoms isn't covered. Every energy here is DFT's, but which sites a saddle joins, and the stability of each point in other directions, rest on that corrected potential. Further rounds let routes stop at minima beneath the surface that lie above the lowest site, but DFT converged no lower route, so the sites and routes are the earlier rounds'.", "left_out": "The energies have no zero-point or thermal part, and no spin–orbit coupling. The cell is neutral, and the surface has no defects but those named."}, "known_errors": ["Against 87 measured barriers on flat faces, mostly of metals, r²SCAN+rVV10's median error is 26% (0.08 eV), more often too high than too low, which misses our mark of 20%. Between cases that share an adatom or a substrate and differ by over 0.1 eV, it has the right order in 169 of 186 pairs, with a mean error of 47% of the mean difference. The measurements have errors too, and those of different laboratories sometimes differ severalfold. Only 9 of them aren't on metals (Ge(001), Si(001), TiO2(110), graphene), and there the median error is 31% (0.09 eV), or 26% in PBEsol.", "Against 26 measured adsorption energies of metal atoms, nearly all on metals, r²SCAN+rVV10's median error is 26% (0.53 eV; always guessing the measured median gives 15%), and it binds too strongly in 21. That misses our mark of 10%.", "A harder search from other starts, begun on another potential, was made for 19 random cases of this sort (4 slower ones, on the less symmetric faces above all, had not ended, and may do worse). It changed 1 of 18 barriers by over 0.03 eV (+0.12 eV), and 3 more had a value in only one of the searches. Rearranged structures are only met by chance, and it met one over 0.1 eV below the usual search's lowest in 4 of those cases. In one its lowest site was 0.1 eV (3%) lower.", "Thicker or wider slabs of this sort weren't tried with an adatom."], "meanings": "An adsorption energy is from the clean slab and the free atom, and is negative where the atom binds. A barrier for hopping is the highest saddle on the lowest route that was found from the adatom's lowest site to a copy of it, less that site's energy. A structure counts as rearranged, and not as a site, if an atom of the slab has left its place, or if the adatom lies over 2 Å below where it would touch the slab from above (by covalent radii).", "doubts": ["Some of these results are doubtful; see the notes after them."], "energies_eV": {"barrier for hopping, in the easiest direction": {"rev-vdW-DF2": 0.683, "PBEsol": 0.67}, "barrier for hopping, in any other direction": {"r²SCAN+rVV10": 1.233, "rev-vdW-DF2": 1.034, "PBEsol": 1.119, "HSE06": 1.315}, "adsorption energy": {"r²SCAN+rVV10": -1.631, "rev-vdW-DF2": -1.292, "PBEsol": -1.524, "HSE06+D3(BJ)": -1.605}}, "not_found": ["r²SCAN+rVV10 has no barrier for hopping in the easiest direction, as it didn't converge on a saddle at the top of the path."], "agreement_between_methods": ["The barrier for hopping spans 0.013 eV among these 2 methods, or 2% of their mean size.", "The adsorption energy spans 0.339 eV among these 4 methods, or 22% of their mean size.", "They agree on the sign of each energy that more than one of them gives."], "rates_per_second": {"about": "At 25, 100, 250 and 400 °C, for crossing one copy of that saddle from the site that its barrier counts from, by transition-state theory with no tunnelling or recrossing. Every method takes r²SCAN+rVV10's prefactors, which treat the adatom alone, on a held slab, as a quantum harmonic oscillator. The prefactors haven't been checked against measurements, and an error of 0.1 eV in a barrier changes a rate 49-fold at 25 °C and 5.6-fold at 400 °C.", "hopping, in the easiest direction": {"prefactor": "5.5e12, 5.4e12, 5.4e12, 5.3e12 (assumed to be that for hopping in any other direction, so these rates may be tenfold off or more)", "rev-vdW-DF2": "1.6e1, 3.2e3, 1.4e6, 4.1e7", "PBEsol": "2.6e1, 4.9e3, 1.9e6, 5.1e7", "fastest_over_slowest": "1.7, 1.5, 1.3, 1.3"}, "hopping, in any other direction": {"prefactor": "5.5e12, 5.4e12, 5.4e12, 5.3e12 (from vibrations of 4.1, 4.4 and 7.8 THz at the site, and 4.8 and 5.5 THz across the saddle)", "r²SCAN+rVV10": "8.0e-9, 1.2e-4, 7.1e0, 3.1e3", "rev-vdW-DF2": "1.8e-5, 5.9e-2, 5.9e2, 9.7e4", "PBEsol": "6.7e-7, 4.2e-3, 8.9e1, 2.2e4", "HSE06": "3.3e-10, 9.5e-6, 1.2e0, 7.6e2", "fastest_over_slowest": "5.6e4, 6.2e3, 5.1e2, 1.3e2"}}, "routes_in_r²SCAN+rVV10": {"barrier for hopping, in any other direction": "The route runs across the [1-10] chains. On the corrected potential the route has 2 moves, of 2.2 and 5.1 Å, and advances by (0.0, 5.7) Å."}, "sites_and_saddles_in_r²SCAN+rVV10": {"lowest site": {"nearest_neighbours_A": "1 Ga at 2.59, 2 As at 2.75", "height_over_the_clean_slab's_outermost_atom_A": 0.8, "most_displaced_atom_of_the_slab": "Ga, by 0.73 Å", "adatom's_Bader_charge_e": 1.38, "adatom's_Hirshfeld_moment_muB": 0.0, "highest_filled_and_lowest_empty_level_at_the_sampled_k_points_from_the_vacuum_eV": {"r²SCAN+rVV10": [-4.76, -3.52], "HSE06+D3(BJ)": [-4.89, -3.35]}, "atoms_around_the_adatom_A": "Mg 0.00 0.00 0.00; Ga 0.00 2.46 -0.83; As 1.94 -1.73 -0.89; As -1.94 -1.73 -0.89; As 0.00 1.11 -3.01; Ga 0.00 -2.99 -1.57; Ga 1.93 -0.38 -3.04; Ga -1.94 -0.38 -3.04"}, "saddle of the hop in another direction": {"energy_over_the_lowest_site_eV": 1.233, "nearest_neighbours_A": "2 As at 2.70, 1 Ga at 2.95", "height_over_the_clean_slab's_outermost_atom_A": 1.58, "most_displaced_atom_of_the_slab": "Ga, by 0.60 Å", "adatom's_Bader_charge_e": 0.94, "adatom's_Hirshfeld_moment_muB": -0.57, "highest_filled_and_lowest_empty_level_at_the_sampled_k_points_from_the_vacuum_eV": {"r²SCAN+rVV10": [-4.35, -3.64], "HSE06+D3(BJ)": [-4.4, -3.51]}, "adatom's_rough_share_of_the_motion_along_the_path": 0.97, "atoms_around_the_adatom_A": "Mg 0.00 0.00 0.00; As 1.96 -0.75 -1.69; As -1.96 -0.75 -1.69; Ga 0.00 -2.29 -1.86; As 0.00 1.97 -3.82; Ga 1.99 0.54 -3.78; Ga -1.99 0.54 -3.78"}, "other site 1": {"energy_over_the_lowest_site_eV": 0.596, "nearest_neighbours_A": "1 As at 2.69, 1 Ga at 2.76, 1 Ga at 2.77, 1 Ga at 3.09, 1 As at 3.10", "height_over_the_clean_slab's_outermost_atom_A": 0.45, "most_displaced_atom_of_the_slab": "Ga, by 0.38 Å", "adatom's_Bader_charge_e": 1.39, "adatom's_Hirshfeld_moment_muB": 0.42, "cell's_moment_muB": 2.0, "highest_filled_and_lowest_empty_level_at_the_sampled_k_points_from_the_vacuum_eV": {"r²SCAN+rVV10": [-4.63, -3.82]}, "atoms_around_the_adatom_A": "Mg 0.00 0.00 0.00; As 0.00 -2.62 -0.59; Ga 2.04 1.69 -0.79; Ga -2.03 1.70 -0.79; Ga 0.00 -1.36 -2.78; As 0.00 3.07 -0.42; As -1.99 0.09 -2.68; As 1.99 0.09 -2.68"}}, "in_the_other_searches": {"rev-vdW-DF2": {"lowest site": {"nearest_neighbours_A": "1 Ga at 2.61, 2 As at 2.77", "size_of_the_adatom's_moment_muB": 0.0}, "saddle of the easiest hop": {"nearest_neighbours_A": "1 As at 2.72, 1 Ga at 2.98, 1 Ga at 2.99", "size_of_the_adatom's_moment_muB": 0.0}}, "PBEsol": {"lowest site": {"nearest_neighbours_A": "1 Ga at 2.60, 2 As at 2.75", "size_of_the_adatom's_moment_muB": 0.0}, "saddle of the easiest hop": {"nearest_neighbours_A": "1 As at 2.70, 1 Ga at 2.87, 1 Ga at 2.88, 1 Ga at 3.17", "size_of_the_adatom's_moment_muB": 0.0}}}, "clean_surface": {"band_edges_on_a_Γ_centred_2x2_mesh_from_the_vacuum_eV": {"r²SCAN+rVV10": [-5.17, -4.16], "HSE06+D3(BJ)": [-5.33, -4.0]}, "the_same_at_the_k_points_of_the_adatom's_runs,_which_can_miss_the_edges": {"r²SCAN+rVV10": [-5.54, -3.85], "HSE06+D3(BJ)": [-5.7, -3.67]}}, "free_atom": {"moment_muB": {"r²SCAN+rVV10": 0.0, "rev-vdW-DF2": 0.0, "PBEsol": 0.0, "HSE06+D3(BJ)": 0.0}}, "notes_on_the_results": {"doubts": ["The separate search in rev-vdW-DF2 gave a lower barrier for hopping in any other direction. Its saddle isn't quite r²SCAN+rVV10's, so the difference may be a missed path's, and not the functional's."]}, "run_times": ["r²SCAN+rVV10 relaxation of a clean slab (60 atoms): 88 s on 16 vCPUs (AMD EPYC).", "search for sites and paths on the learned potential PET-MAD-S v1.6.0 (61 atoms): 126 s on 8 vCPUs (Intel Xeon).", "r²SCAN+rVV10 single points that steer the search in the DFT code, 13 runs (61 atoms): 11 to 20 s each on one H100.", "search for sites and paths on the learned potential PET-MAD-S v1.6.0, corrected to the DFT points so far, 14 runs (61 atoms): 112 to 1,004 s each on 8 vCPUs (AMD EPYC, Intel Xeon).", "r²SCAN+rVV10 points that settle a minimum, and its search for lower states, in the DFT code, 3 runs (61 atoms): 36 to 74 s each on one H100.", "r²SCAN+rVV10 points that settle a saddle, and its search for lower states, in the DFT code, 4 runs (61 atoms): 75 to 266 s each on one H100.", "r²SCAN+rVV10 single point of a clean slab, with the search for lower states, in the DFT code (60 atoms): 107 s on 16 vCPUs (AMD EPYC).", "r²SCAN+rVV10 states of a free atom in the DFT code (1 atoms): 36 s on 8 vCPUs (AMD EPYC).", "r²SCAN+rVV10 single point of a clean slab, for its band edges, in the DFT code (60 atoms): 7 s on one H200.", "r²SCAN+rVV10 single points for the adatom's vibrations in the DFT code, 2 runs (61 atoms): 24 to 34 s each on one H100.", "rev-vdW-DF2 relaxation of a clean slab, 2 runs (60 atoms): 38 to 86 s each on 16 vCPUs (AMD EPYC, Intel Xeon).", "rev-vdW-DF2 single point of a clean slab, with the search for lower states, in the DFT code (60 atoms): 60 s on 16 vCPUs (AMD EPYC).", "rev-vdW-DF2 states of a free atom in the DFT code (1 atoms): 15 s on 8 vCPUs (AMD EPYC).", "rev-vdW-DF2 points that settle a minimum, and its search for lower states, in the DFT code (61 atoms): 25 s on one H100.", "rev-vdW-DF2 points that settle a saddle, and its search for lower states, in the DFT code, 3 runs (61 atoms): 36 to 55 s each on one H100.", "rev-vdW-DF2 single points that steer the search in the DFT code, 8 runs (61 atoms): 11 to 21 s each on one H100.", "PBEsol relaxation of a clean slab, 2 runs (60 atoms): 19 to 67 s each on 16 vCPUs (AMD EPYC, Intel Xeon).", "PBEsol single point of a clean slab, with the search for lower states, in the DFT code (60 atoms): 86 s on 16 vCPUs (Intel Xeon).", "PBEsol states of a free atom in the DFT code (1 atoms): 6 s on 8 vCPUs (AMD EPYC).", "PBEsol points that settle a minimum, and its search for lower states, in the DFT code, 2 runs (61 atoms): 30 to 34 s each on one H100.", "PBEsol points that settle a saddle, and its search for lower states, in the DFT code, 4 runs (61 atoms): 30 to 67 s each on one H100.", "PBEsol single points that steer the search in the DFT code, 18 runs (61 atoms): 10 to 20 s each on one H100.", "HSE06+D3(BJ) single point of a clean slab, with the search for lower states, in the DFT code (60 atoms): 33 s on one H200.", "HSE06+D3(BJ) states of a free atom in the DFT code (1 atoms): 37 s on 8 vCPUs (AMD EPYC 9755).", "HSE06+D3(BJ) single point of a clean slab, for its band edges, in the DFT code (60 atoms): 12 s on one H200.", "HSE06+D3(BJ) single points, with the search for lower states, in the DFT code (61 atoms): 70 s on one H100."]}